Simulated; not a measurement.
{"formula": "Bi2ZrO5", "space_group": "Pnma", "property": "infrared spectrum", "method": {"name": "r²SCAN, from the harmonic vibrations at Γ and the Born charges", "program": "dft", "known_error": "In our tests of r²SCAN on 200 measured infrared and Raman lines of 41 crystals, half of the frequencies were within 1.6% and nine in ten within 7%, soft ones worst, but no intensity was compared with a measurement."}, "notes": ["By symmetry, the optical modes are 14Ag + 10B1g + 14B2g + 10B3g, seen in Raman spectra alone; 13B1u + 9B2u + 13B3u, seen in infrared spectra alone; and 10Au, seen in neither.", "Only a few kinds of bond are examined in naming a mode's motion, so it may also stretch others.", "The lines are at their harmonic, transverse frequencies, and a negative one is imaginary. Stability away from Γ wasn't calculated. Intensities are areas, averaged over directions and for a mole of the formula as it's written. A relative one has the largest as 100, and is null where symmetry forbids the line. Brackets give the direction of the field that is absorbed. Only the main shares of the kinetic energy are given.", "The values leave out spin–orbit coupling.", "The remaining notes are on the crystal's structure and ground state.", "The gap in r²SCAN is typically 20 to 30% too narrow, by our tests.", "With spin–orbit coupling a gap in r²SCAN is usually too narrow, so it needn't be nearer the real one than the gap without."], "caution": "Some of these results are doubtful; see the notes after them.", "values": {"infrared_active_lines": 35, "strongest_line_cm-1": 292, "its_intensity_km_per_mol": 1628, "total_intensity_km_per_mol": 10915, "highest_polar_longitudinal_frequency_cm-1": 636, "lines": [{"frequency_cm-1": -8, "symmetry": "B1g", "relative_intensity": null, "raman_active": true, "kinetic_energy": "Bi 99%"}, {"frequency_cm-1": -7, "symmetry": "Au", "relative_intensity": null, "raman_active": false, "kinetic_energy": "Bi 99%"}, {"frequency_cm-1": 24, "symmetry": "B2u (∥ b)", "relative_intensity": 68, "raman_active": false, "kinetic_energy": "Bi 47%, O 33%, Zr 20%", "motion": "stretches Bi–O"}, {"frequency_cm-1": 26, "symmetry": "B3g", "relative_intensity": null, "raman_active": true, "kinetic_energy": "Bi 97%"}, {"frequency_cm-1": 53, "symmetry": "Au", "relative_intensity": null, "raman_active": false, "kinetic_energy": "Bi 99%"}, {"frequency_cm-1": 55, "symmetry": "B1g", "relative_intensity": null, "raman_active": true, "kinetic_energy": "Bi 95%"}, {"frequency_cm-1": 64, "symmetry": "Ag", "relative_intensity": null, "raman_active": true, "kinetic_energy": "Bi 89%"}, {"frequency_cm-1": 65, "symmetry": "B3g", "relative_intensity": null, "raman_active": true, "kinetic_energy": "Bi 72%, O 28%", "motion": "stretches Bi–O"}, {"frequency_cm-1": 69, "symmetry": "Au", "relative_intensity": null, "raman_active": false, "kinetic_energy": "Bi 94%"}, {"frequency_cm-1": 70, "symmetry": "B1u (∥ c)", "relative_intensity": 0, "raman_active": false, "kinetic_energy": "Bi 91%"}, {"frequency_cm-1": 70, "symmetry": "B2u (∥ b)", "relative_intensity": 15, "raman_active": false, "kinetic_energy": "Bi 80%"}, {"frequency_cm-1": 84, "symmetry": "B1g", "relative_intensity": null, "raman_active": true, "kinetic_energy": "Bi 95%"}, {"frequency_cm-1": 89, "symmetry": "B3u (∥ a)", "relative_intensity": 24, "raman_active": false, "kinetic_energy": "Bi 51%, Zr 25%, O 23%"}, {"frequency_cm-1": 104, "symmetry": "Ag", "relative_intensity": null, "raman_active": true, "kinetic_energy": "Bi 81%"}, {"frequency_cm-1": 105, "symmetry": "B3g", "relative_intensity": null, "raman_active": true, "kinetic_energy": "Bi 67%, O 17%, Zr 16%"}, {"frequency_cm-1": 109, "symmetry": "Ag", "relative_intensity": null, "raman_active": true, "kinetic_energy": "Bi 78%, Zr 16%"}, {"frequency_cm-1": 112, "symmetry": "B2g", "relative_intensity": null, "raman_active": true, "kinetic_energy": "Bi 71%, Zr 26%"}, {"frequency_cm-1": 124, "symmetry": "B2g", "relative_intensity": null, "raman_active": true, "kinetic_energy": "Bi 91%"}, {"frequency_cm-1": 128, "symmetry": "B1u (∥ c)", "relative_intensity": 18, "raman_active": false, "kinetic_energy": "Zr 37%, O 36%, Bi 27%"}, {"frequency_cm-1": 128, "symmetry": "B2u (∥ b)", "relative_intensity": 14, "raman_active": false, "kinetic_energy": "Bi 89%"}, {"frequency_cm-1": 128, "symmetry": "B3g", "relative_intensity": null, "raman_active": true, "kinetic_energy": "Bi 52%, O 43%"}, {"frequency_cm-1": 129, "symmetry": "Au", "relative_intensity": null, "raman_active": false, "kinetic_energy": "Zr 83%"}, {"frequency_cm-1": 131, "symmetry": "B3u (∥ a)", "relative_intensity": 72, "raman_active": false, "kinetic_energy": "O 48%, Bi 48%"}, {"frequency_cm-1": 142, "symmetry": "B2g", "relative_intensity": null, "raman_active": true, "kinetic_energy": "Bi 94%"}, {"frequency_cm-1": 147, "symmetry": "B1u (∥ c)", "relative_intensity": 6, "raman_active": false, "kinetic_energy": "Bi 76%"}, {"frequency_cm-1": 159, "symmetry": "B3u (∥ a)", "relative_intensity": 10, "raman_active": false, "kinetic_energy": "Bi 78%"}, {"frequency_cm-1": 159, "symmetry": "B1g", "relative_intensity": null, "raman_active": true, "kinetic_energy": "O 95%", "motion": "stretches Bi–O"}, {"frequency_cm-1": 168, "symmetry": "B2g", "relative_intensity": null, "raman_active": true, "kinetic_energy": "Zr 84%"}, {"frequency_cm-1": 176, "symmetry": "Ag", "relative_intensity": null, "raman_active": true, "kinetic_energy": "Zr 71%, O 17%"}, {"frequency_cm-1": 189, "symmetry": "B3u (∥ a)", "relative_intensity": 59, "raman_active": false, "kinetic_energy": "O 44%, Zr 33%, Bi 23%"}, {"frequency_cm-1": 189, "symmetry": "Ag", "relative_intensity": null, "raman_active": true, "kinetic_energy": "Zr 73%, Bi 16%"}, {"frequency_cm-1": 194, "symmetry": "Au", "relative_intensity": null, "raman_active": false, "kinetic_energy": "O 97%", "motion": "stretches Bi–O"}, {"frequency_cm-1": 201, "symmetry": "B1u (∥ c)", "relative_intensity": 2, "raman_active": false, "kinetic_energy": "O 50%, Zr 29%, Bi 20%"}, {"frequency_cm-1": 202, "symmetry": "B2u (∥ b)", "relative_intensity": 63, "raman_active": false, "kinetic_energy": "O 66%, Zr 26%", "motion": "stretches Bi–O"}, {"frequency_cm-1": 213, "symmetry": "B2g", "relative_intensity": null, "raman_active": true, "kinetic_energy": "Zr 54%, O 28%, Bi 18%"}, {"frequency_cm-1": 229, "symmetry": "B2u (∥ b)", "relative_intensity": 77, "raman_active": false, "kinetic_energy": "O 79%, Zr 18%", "motion": "stretches Bi–O"}, {"frequency_cm-1": 230, "symmetry": "B1u (∥ c)", "relative_intensity": 15, "raman_active": false, "kinetic_energy": "O 51%, Zr 41%"}, {"frequency_cm-1": 236, "symmetry": "B3u (∥ a)", "relative_intensity": 49, "raman_active": false, "kinetic_energy": "Zr 64%, O 28%"}, {"frequency_cm-1": 239, "symmetry": "Ag", "relative_intensity": null, "raman_active": true, "kinetic_energy": "O 69%, Bi 21%"}, {"frequency_cm-1": 241, "symmetry": "B3g", "relative_intensity": null, "raman_active": true, "kinetic_energy": "O 84%", "motion": "stretches Bi–O"}, {"frequency_cm-1": 242, "symmetry": "B1g", "relative_intensity": null, "raman_active": true, "kinetic_energy": "O 50%, Zr 45%"}, {"frequency_cm-1": 248, "symmetry": "B2g", "relative_intensity": null, "raman_active": true, "kinetic_energy": "O 81%", "motion": "stretches Bi–O"}, {"frequency_cm-1": 259, "symmetry": "B2g", "relative_intensity": null, "raman_active": true, "kinetic_energy": "O 88%", "motion": "stretches Bi–O"}, {"frequency_cm-1": 268, "symmetry": "Ag", "relative_intensity": null, "raman_active": true, "kinetic_energy": "O 92%"}, {"frequency_cm-1": 272, "symmetry": "B1g", "relative_intensity": null, "raman_active": true, "kinetic_energy": "O 59%, Zr 38%"}, {"frequency_cm-1": 281, "symmetry": "B1u (∥ c)", "relative_intensity": 0, "raman_active": false, "kinetic_energy": "O 93%"}, {"frequency_cm-1": 285, "symmetry": "B3u (∥ a)", "relative_intensity": 3, "raman_active": false, "kinetic_energy": "O 74%, Zr 20%", "motion": "stretches Bi–O"}, {"frequency_cm-1": 287, "symmetry": "Au", "relative_intensity": null, "raman_active": false, "kinetic_energy": "O 96%", "motion": "stretches Bi–O"}, {"frequency_cm-1": 292, "symmetry": "B1u (∥ c)", "relative_intensity": 100, "raman_active": false, "kinetic_energy": "O 70%, Zr 28%", "motion": "stretches Zr–O"}, {"frequency_cm-1": 297, "symmetry": "B3g", "relative_intensity": null, "raman_active": true, "kinetic_energy": "O 98%", "motion": "stretches Bi–O"}, {"frequency_cm-1": 310, "symmetry": "Ag", "relative_intensity": null, "raman_active": true, "kinetic_energy": "O 96%", "motion": "stretches Bi–O"}, {"frequency_cm-1": 314, "symmetry": "B3g", "relative_intensity": null, "raman_active": true, "kinetic_energy": "Zr 62%, O 33%"}, {"frequency_cm-1": 315, "symmetry": "Ag", "relative_intensity": null, "raman_active": true, "kinetic_energy": "O 95%"}, {"frequency_cm-1": 316, "symmetry": "B3u (∥ a)", "relative_intensity": 8, "raman_active": false, "kinetic_energy": "O 86%", "motion": "stretches Zr–O"}, {"frequency_cm-1": 320, "symmetry": "B2g", "relative_intensity": null, "raman_active": true, "kinetic_energy": "O 89%", "motion": "stretches Zr–O"}, {"frequency_cm-1": 322, "symmetry": "B2u (∥ b)", "relative_intensity": 0, "raman_active": false, "kinetic_energy": "O 99%", "motion": "stretches Bi–O"}, {"frequency_cm-1": 329, "symmetry": "B3u (∥ a)", "relative_intensity": 0, "raman_active": false, "kinetic_energy": "O 93%"}, {"frequency_cm-1": 339, "symmetry": "B2g", "relative_intensity": null, "raman_active": true, "kinetic_energy": "O 94%", "motion": "stretches Zr–O"}, {"frequency_cm-1": 340, "symmetry": "B1u (∥ c)", "relative_intensity": 12, "raman_active": false, "kinetic_energy": "O 94%", "motion": "stretches Zr–O and Bi–O"}, {"frequency_cm-1": 342, "symmetry": "Ag", "relative_intensity": null, "raman_active": true, "kinetic_energy": "O 99%", "motion": "stretches Bi–O and Zr–O"}, {"frequency_cm-1": 343, "symmetry": "B1g", "relative_intensity": null, "raman_active": true, "kinetic_energy": "O 98%", "motion": "stretches Bi–O"}, {"frequency_cm-1": 344, "symmetry": "Au", "relative_intensity": null, "raman_active": false, "kinetic_energy": "O 94%", "motion": "stretches Bi–O and Zr–O"}, {"frequency_cm-1": 358, "symmetry": "Ag", "relative_intensity": null, "raman_active": true, "kinetic_energy": "O 98%"}, {"frequency_cm-1": 360, "symmetry": "B1u (∥ c)", "relative_intensity": 0, "raman_active": false, "kinetic_energy": "O 93%", "motion": "stretches Bi–O"}, {"frequency_cm-1": 378, "symmetry": "B3u (∥ a)", "relative_intensity": 3, "raman_active": false, "kinetic_energy": "O 82%, Zr 16%", "motion": "stretches Zr–O"}, {"frequency_cm-1": 379, "symmetry": "B2u (∥ b)", "relative_intensity": 0, "raman_active": false, "kinetic_energy": "O 100%", "motion": "stretches Bi–O"}, {"frequency_cm-1": 394, "symmetry": "B2u (∥ b)", "relative_intensity": 9, "raman_active": false, "kinetic_energy": "O 96%", "motion": "stretches Zr–O"}, {"frequency_cm-1": 395, "symmetry": "B3g", "relative_intensity": null, "raman_active": true, "kinetic_energy": "O 96%", "motion": "stretches Bi–O"}, {"frequency_cm-1": 396, "symmetry": "Au", "relative_intensity": null, "raman_active": false, "kinetic_energy": "O 98%", "motion": "stretches Bi–O and Zr–O"}, {"frequency_cm-1": 400, "symmetry": "B3u (∥ a)", "relative_intensity": 3, "raman_active": false, "kinetic_energy": "O 98%", "motion": "stretches Zr–O and Bi–O"}, {"frequency_cm-1": 407, "symmetry": "B2g", "relative_intensity": null, "raman_active": true, "kinetic_energy": "O 98%", "motion": "stretches Bi–O"}, {"frequency_cm-1": 415, "symmetry": "B1u (∥ c)", "relative_intensity": 8, "raman_active": false, "kinetic_energy": "O 98%", "motion": "stretches Bi–O and Zr–O"}, {"frequency_cm-1": 426, "symmetry": "B3u (∥ a)", "relative_intensity": 10, "raman_active": false, "kinetic_energy": "O 99%"}, {"frequency_cm-1": 428, "symmetry": "B2g", "relative_intensity": null, "raman_active": true, "kinetic_energy": "O 97%"}, {"frequency_cm-1": 431, "symmetry": "B1u (∥ c)", "relative_intensity": 0, "raman_active": false, "kinetic_energy": "O 99%"}, {"frequency_cm-1": 435, "symmetry": "B1g", "relative_intensity": null, "raman_active": true, "kinetic_energy": "O 97%", "motion": "stretches Zr–O"}, {"frequency_cm-1": 438, "symmetry": "B3g", "relative_intensity": null, "raman_active": true, "kinetic_energy": "O 100%", "motion": "stretches Bi–O and Zr–O"}, {"frequency_cm-1": 450, "symmetry": "Au", "relative_intensity": null, "raman_active": false, "kinetic_energy": "O 99%", "motion": "stretches Bi–O"}, {"frequency_cm-1": 462, "symmetry": "Ag", "relative_intensity": null, "raman_active": true, "kinetic_energy": "O 99%", "motion": "stretches Bi–O and Zr–O"}, {"frequency_cm-1": 468, "symmetry": "B2u (∥ b)", "relative_intensity": 3, "raman_active": false, "kinetic_energy": "O 99%", "motion": "stretches Bi–O"}, {"frequency_cm-1": 469, "symmetry": "B2g", "relative_intensity": null, "raman_active": true, "kinetic_energy": "O 99%", "motion": "stretches Zr–O"}, {"frequency_cm-1": 471, "symmetry": "Au", "relative_intensity": null, "raman_active": false, "kinetic_energy": "O 100%", "motion": "stretches Bi–O and Zr–O"}, {"frequency_cm-1": 487, "symmetry": "B1g", "relative_intensity": null, "raman_active": true, "kinetic_energy": "O 92%", "motion": "stretches Bi–O"}, {"frequency_cm-1": 495, "symmetry": "Ag", "relative_intensity": null, "raman_active": true, "kinetic_energy": "O 100%", "motion": "stretches Zr–O"}, {"frequency_cm-1": 532, "symmetry": "B2g", "relative_intensity": null, "raman_active": true, "kinetic_energy": "O 97%", "motion": "stretches Bi–O"}, {"frequency_cm-1": 532, "symmetry": "B3u (∥ a)", "relative_intensity": 0, "raman_active": false, "kinetic_energy": "O 99%", "motion": "stretches Bi–O"}, {"frequency_cm-1": 549, "symmetry": "B3g", "relative_intensity": null, "raman_active": true, "kinetic_energy": "O 99%", "motion": "stretches Bi–O"}, {"frequency_cm-1": 552, "symmetry": "B1u (∥ c)", "relative_intensity": 8, "raman_active": false, "kinetic_energy": "O 88%", "motion": "stretches Bi–O and Zr–O"}, {"frequency_cm-1": 561, "symmetry": "B1g", "relative_intensity": null, "raman_active": true, "kinetic_energy": "O 99%", "motion": "stretches Bi–O"}, {"frequency_cm-1": 597, "symmetry": "B3u (∥ a)", "relative_intensity": 0, "raman_active": false, "kinetic_energy": "O 99%", "motion": "stretches Zr–O"}, {"frequency_cm-1": 605, "symmetry": "Ag", "relative_intensity": null, "raman_active": true, "kinetic_energy": "O 100%", "motion": "stretches Bi–O and Zr–O"}, {"frequency_cm-1": 610, "symmetry": "B1u (∥ c)", "relative_intensity": 7, "raman_active": false, "kinetic_energy": "O 99%", "motion": "stretches Zr–O"}, {"frequency_cm-1": 611, "symmetry": "B2g", "relative_intensity": null, "raman_active": true, "kinetic_energy": "O 98%", "motion": "stretches Bi–O and Zr–O"}]}, "structure": {"cell": {"a": 9.943, "b": 6.845, "c": 6.28}, "sites": [["Bi", "8d", 0.1731, 0.0003, 0.0208], ["Zr", "4c", 0.4978, 0.25, 0.9387], ["O", "4c", 0.2069, 0.25, 0.6632], ["O", "4c", 0.314, 0.25, 0.1345], ["O", "4c", 0.4917, 0.25, 0.587], ["O", "8d", 0.0843, 0.0308, 0.3464]], "relaxed_in": "r²SCAN", "starting_structure": "a calculated one from the Alexandria database"}, "ground_state": {"method": "r²SCAN", "program": "dft", "energy_above_hull_meV_per_atom": 53, "magnetic_order": "none"}, "notes_on_the_results": {"notes": ["The Born charges, as means over directions and each element's atoms, are 4.98 for Bi, 5.56 for Zr and −3.10 for O. A line's dipole needn't follow from the mean Born charges, since their principal values run from 4.09 to 5.93 for Bi and from −3.85 to −2.19 for O.", "The polar mode at 24 cm⁻¹ is so soft that a small error in the forces would move it far.", "The lowest vibration at Γ, at 8i cm⁻¹, is too near zero to tell whether the crystal would distort.", "The remaining notes are on the crystal's structure and ground state.", "The ground state's band edges weren't searched for again with spin–orbit coupling, so its gap with that may be too wide."]}, "run_times": {"this_property": ["r²SCAN DFPT Γ-point phonons, permittivity and Born charges with their ground state (32 atoms, 36 k-points, further k-points of its own for the field's response): 3.0 min on 16 vCPUs (AMD EPYC).", "r²SCAN DFPT Γ-point phonons with their ground state (32 atoms, 150 k-points): 5.3 min on 16 vCPUs (AMD EPYC).", "Together these used 2.2 vCPU-hours."]}}